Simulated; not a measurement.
{"material": "amorphous Si₃₀Zr₁₁Te₅₉ oxide", "family": "optical oxide films and glasses", "design": {"base": "Te", "second": "Si", "second_percent": 30, "third": "Zr", "third_percent": 11, "fourth": null, "fourth_percent": 0}, "nominal_atomic_percent": {"O": 66.67, "Si": 10.0, "Te": 19.67, "Zr": 3.67}, "method": "One cell of this glass, which learned potentials quenched from the melt and DFT then relaxed. One cell's values scatter about the glass's. Springs kept the hot anions from pairing. So fast a quench leaves more disorder than a real glass has, and the composition may really crystallise or unmix. VASP then calculated the cells in r²SCAN+rVV10 at one k-point, without spin. A cell counts as relaxed if no force is over 0.15 eV/Å. A learned potential proposes how the ions follow a strain or a field, and directions in which it slides are pinned. That can leave one cell's modulus a fifth too high. The moduli are Voigt's averages, an upper bound. Neighbours are counted within 1.32 times the cation's usual distance to its three nearest anions, and their means are over the cations. The mean bond length averages each kind of bond's median. The formation energy is from the elements' crystals and molecules, whose runs had their own cutoff and k-meshes, with no correction. The electrons' responses are plain r²SCAN's. The spectrum is of independent electrons on a finer mesh, with the empty bands raised by HSE06's shift. Tauc's line is fitted where α is 30,000 to 200,000 per cm, and no gap is given where it ends well below the cells' lowest transitions. The index is at 633 nm, from ε∞ in a finite field, with that spectrum's dispersion.", "check_against_measurements": {"summary": "Against measurements on dense films and bulk glasses of oxides and oxynitrides, this method's mean error, and its root-mean-square error in a change, were: density 1% low and 5% (45 cases); Young's modulus 18% low and 21% (29 cases); index 1% high and 3% (34 cases); dielectric constant κ 3% low and 37% (76 cases); Tauc gap 13% low and 23% (31 cases, and 1 with no value). Over amorphous materials of all sorts, they were 1% high and 2% for 50 bond lengths, and 1% high and 13% for 53 coordination numbers. No formation energy or thermal conductivity was compared.", "properties": {"density": {"bar": "met", "least_change_taken_as_resolved": "12%"}, "Young's modulus": {"bar": "missed, with an error in a change of 21% (23% among films), against a bar of 11% and 64% for predicting no change", "least_change_taken_as_resolved": "26%"}, "refractive index": {"bar": "missed, with an error in a change of 4.1% among films, against a bar of 3.5% and 19% for predicting no change", "least_change_taken_as_resolved": "7%"}, "dielectric constant κ": {"bar": "missed, with an error in a change of 37% (45% among films), against a bar of 15% and 90% for predicting no change", "least_change_taken_as_resolved": "57%"}, "Tauc gap": {"bar": "missed, with an error in a change of 23%, against a bar of 9% and 39% for predicting no change", "least_change_taken_as_resolved": "26%"}, "mean bond length": {"bar": "missed, with an error in a change of 2.7% among films, against a bar of 2% and 22% for predicting no change", "least_change_taken_as_resolved": "4%"}, "mean coordination number": {"bar": "missed, with an error in a change of 13% (15% among films), against a bar of 10% and 69% for predicting no change", "least_change_taken_as_resolved": "17%"}}}, "atoms_in_the_cell": {"O": 66, "Si": 10, "Te": 20, "Zr": 3}, "density_g_per_cm3": 4.58, "youngs_modulus_gpa": 51.421, "mean_coordination": 4.333, "mean_bond_length_angstrom": 1.895, "formation_energy_ev_per_atom": -1.872, "static_dielectric_constant": 14.248, "refractive_index": 1.95, "tauc_gap_ev": 3.808, "bulk_modulus_gpa": 35.656, "shear_modulus_gpa": 20.411, "electronic_dielectric_constant": 3.636, "hse06_gap_between_levels_at_gamma_ev": 3.726, "failures": [], "structure_from_the_learned_potential": {"cubic_cell_side_angstrom": 11.343, "positions_angstrom": {"O": [[3.426, 10.9, 6.457], [1.101, 4.909, 5.468], [3.428, 9.058, 4.338], [9.888, 3.971, 1.108], [4.58, 4.102, 2.43], [2.983, 10.185, 11.189], [5.006, 1.024, 0.065], [8.76, 4.149, 3.51], [2.129, 0.989, 4.326], [6.55, 7.176, 0.958], [4.31, 0.363, 8.824], [2.035, 4.023, 0.814], [10.332, 6.909, 11.189], [9.579, 5.338, 6.255], [2.838, 2.067, 10.322], [10.739, 7.013, 4.632], [0.212, 5.616, 2.475], [7.209, 11.049, 9.15], [3.794, 3.169, 8.238], [9.155, 9.861, 5.273], [2.452, 5.008, 9.569], [9.739, 8.359, 7.194], [8.857, 6.248, 2.086], [9.679, 4.339, 8.684], [7.308, 4.143, 1.321], [0.535, 7.806, 8.91], [8.899, 1.603, 2.959], [7.835, 8.633, 2.804], [2.277, 9.942, 8.5], [5.586, 5.602, 6.232], [8.938, 1.42, 0.101], [9.889, 9.395, 10.01], [6.637, 5.374, 10.281], [8.823, 2.401, 5.476], [2.048, 3.398, 3.229], [0.584, 9.807, 4.752], [7.798, 6.176, 8.005], [6.305, 3.093, 4.961], [7.018, 9.281, 7.136], [8.331, 1.966, 8.916], [5.202, 6.8, 8.611], [3.684, 6.458, 4.811], [1.687, 7.53, 3.292], [1.887, 1.181, 7.942], [1.698, 7.599, 5.988], [7.215, 8.007, 9.671], [7.518, 3.809, 7.178], [3.602, 3.509, 5.289], [10.885, 2.34, 10.132], [9.349, 11.305, 7.561], [4.347, 8.416, 6.844], [4.643, 10.619, 1.982], [3.878, 6.153, 0.567], [1.744, 10.577, 2.215], [6.971, 0.239, 1.589], [10.983, 2.886, 3.863], [5.989, 9.853, 11.133], [2.762, 7.762, 10.204], [6.148, 8.405, 4.747], [4.644, 3.561, 11.299], [10.705, 8.171, 2.266], [6.053, 6.012, 3.17], [10.887, 0.67, 5.45], [0.282, 1.697, 1.341], [9.673, 10.683, 1.616], [7.005, 1.21, 6.871]], "Si": [[8.678, 4.634, 1.966], [2.576, 7.647, 4.639], [7.339, 2.628, 6.097], [0.128, 7.043, 3.165], [9.38, 2.75, 4.025], [8.007, 0.648, 8.055], [5.67, 11.097, 0.765], [8.685, 4.872, 7.51], [6.693, 6.489, 9.157], [2.989, 11.331, 7.932]], "Te": [[8.331, 11.128, 2.847], [0.557, 0.068, 3.748], [9.165, 7.868, 1.137], [1.821, 2.921, 5.065], [4.805, 2.105, 9.732], [8.199, 8.303, 6.006], [4.805, 9.742, 5.535], [9.101, 3.116, 10.226], [9.992, 7.69, 9.34], [6.098, 9.511, 9.186], [10.658, 0.689, 0.095], [2.2, 6.032, 11.124], [3.495, 2.907, 1.431], [0.089, 6.264, 6.269], [6.061, 7.887, 2.73], [1.502, 9.184, 10.035], [4.121, 6.466, 7.006], [3.112, 9.5, 1.608], [10.704, 10.393, 6.457], [1.994, 3.012, 8.842]], "Zr": [[0.327, 3.687, 2.059], [5.089, 4.61, 4.484], [5.776, 5.298, 0.823]]}}, "structure_relaxed_by_dft": {"cubic_cell_side_angstrom": 11.47, "positions_angstrom": {"O": [[3.86, 10.994, 6.681], [1.163, 4.843, 5.909], [3.569, 9.03, 4.468], [9.937, 3.909, 0.965], [4.472, 4.211, 2.493], [3.397, 9.791, 11.281], [5.077, 1.057, 0.199], [8.932, 4.47, 3.352], [1.948, 0.88, 4.54], [6.296, 7.341, 1.028], [4.487, 0.404, 9.091], [1.99, 4.004, 0.877], [10.855, 7.906, 11.357], [9.79, 5.461, 6.593], [2.91, 2.037, 10.474], [10.975, 6.877, 4.797], [0.146, 5.648, 2.477], [7.272, 11.264, 9.034], [3.914, 3.182, 8.456], [9.089, 9.464, 5.104], [2.362, 4.935, 9.699], [9.674, 8.687, 7.349], [9.025, 6.283, 1.293], [9.837, 4.387, 9.013], [7.295, 4.249, 1.314], [0.392, 8.567, 8.797], [8.752, 1.917, 2.984], [8.09, 8.188, 2.978], [2.603, 10.028, 8.703], [5.579, 5.627, 6.398], [9.013, 1.256, 11.465], [9.818, 10.119, 9.908], [6.614, 5.559, 10.521], [8.851, 2.746, 5.499], [1.945, 3.319, 3.262], [0.633, 9.836, 4.687], [8.015, 6.307, 8.374], [6.37, 3.418, 5.116], [6.927, 9.267, 7.21], [8.977, 1.753, 8.719], [5.345, 6.934, 8.732], [3.692, 6.416, 4.897], [1.731, 7.499, 3.396], [2.123, 1.122, 8.015], [1.763, 7.626, 6.086], [7.27, 8.219, 9.85], [7.688, 3.989, 7.44], [3.581, 3.383, 5.254], [10.997, 2.296, 10.34], [8.923, 11.372, 6.87], [4.358, 8.42, 6.914], [4.882, 10.59, 1.963], [3.772, 6.209, 0.466], [2.086, 10.518, 2.129], [7.119, 0.305, 1.751], [10.994, 3.006, 3.886], [6.368, 10.203, 11.22], [2.47, 7.61, 10.05], [6.371, 8.243, 4.983], [4.611, 3.592, 0.048], [10.775, 8.184, 2.544], [6.05, 6.022, 3.208], [10.333, 0.243, 4.64], [0.168, 1.707, 1.398], [9.83, 10.982, 1.822], [6.969, 1.554, 7.003]], "Si": [[8.752, 4.734, 1.74], [2.646, 7.661, 4.738], [7.407, 2.941, 6.241], [0.165, 7.014, 3.306], [9.382, 3.045, 4.018], [8.043, 0.709, 7.918], [5.885, 11.292, 0.846], [8.886, 5.005, 7.839], [6.802, 6.665, 9.403], [3.248, 11.421, 8.11]], "Te": [[8.517, 0.052, 3.058], [0.686, 11.298, 3.539], [9.409, 8.122, 1.236], [1.783, 2.854, 5.096], [4.902, 2.142, 10.004], [8.112, 8.143, 6.177], [4.986, 9.713, 5.667], [9.167, 2.919, 10.242], [10.053, 8.374, 9.443], [6.183, 9.747, 9.358], [10.771, 0.636, 0.114], [2.088, 6.013, 11.199], [3.458, 2.952, 1.515], [0.204, 6.325, 6.494], [6.245, 7.898, 2.88], [1.636, 9.313, 10.141], [4.202, 6.522, 7.253], [3.451, 9.367, 1.634], [10.438, 10.433, 6.148], [2.109, 2.928, 8.95]], "Zr": [[0.217, 3.684, 2.051], [4.977, 4.728, 4.566], [5.715, 5.406, 0.891]]}}, "run_times": ["melt and quench on the learned potential PET-MAD-S 1.6 (with VASP's single points, to correct its pressure), 6 runs (99 to 102 atoms): 6,753 to 12,960 s each on 4 vCPUs (AMD EPYC).", "r²SCAN+rVV10 relaxation in VASP, 6 runs (99 to 102 atoms): 367 to 1,120 s each on 16 vCPUs (AMD EPYC, Intel Xeon).", "r²SCAN response to a field in VASP, 4 runs (99 to 102 atoms): 784 to 1,377 s each on 16 vCPUs (AMD EPYC, Intel Xeon).", "r²SCAN+rVV10 force constants in VASP, 4 runs (99 to 102 atoms): 440 to 617 s each on 16 vCPUs (AMD EPYC, Intel Xeon).", "r²SCAN+rVV10 elastic constants in VASP, 5 runs (99 to 102 atoms): 625 to 953 s each on 16 vCPUs (AMD EPYC, Intel Xeon).", "HSE06 levels in VASP, 4 runs (99 to 102 atoms): 185 to 220 s each on 16 vCPUs (AMD EPYC, Intel Xeon).", "r²SCAN optical spectrum in VASP, 4 runs (99 to 102 atoms): 656 to 799 s each on 16 vCPUs (AMD EPYC, Intel Xeon).", "r²SCAN response to a field in VASP (again, by damped steps, as the Born charges had missed their sum rule) (102 atoms): 3,113 s on 16 vCPUs (AMD EPYC).", "r²SCAN+rVV10 elastic constants in VASP, with no result: 1,419 s on 16 vCPUs (AMD EPYC)."]}